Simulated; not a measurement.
{"defect": "a vacancy of N", "place": "4.2 Å inside the electrode from interface 1", "stack": "monoclinic HfO₂(001) between TaN(001) electrodes", "series": ["A vacancy of N, in a stack of monoclinic HfO₂(001) between TaN(001) electrodes, by its depth"], "model": "The clean cell has 310 atoms and an area of 132 Å², with sides of 11.5 and 11.6 Å. It repeats the electrode and the oxide with no vacuum, so it's a shorted capacitor with two interfaces, whose outer planes of metal are 19.0 Å apart. The electrode is 5 atomic planes of stoichiometric rock-salt TaN(001). It's strained by +3.4% and +2.0% in the plane, to fit the oxide, which has r²SCAN's lattice. The oxide has its exact formula, with no further oxygen for the electrode. From interface 1 to 2, its planes of 10 cations have 12, 18, 20, 20, 20, 19 and 11 O atoms before, between and after them. The electrode has drawn O outwards, so that the oxide's outer layers are rebuilt and have O vacancies of their own. The learned potential PET-MAD annealed its faces from 2200 K, with springs that kept the electrode whole and the layers from mixing. r²SCAN took the lowest of 2 such stacks, tried 28 local disturbances on it (none of the last round lowered it by over 0.06 eV), and relaxed its atoms and period. It is one model, and a real interface has many structures. ", "method": "Plane-wave PAW DFT, with waves that fade out about a cutoff of 510 eV and end at 561, a shifted 2×2×1 k-mesh and 0.2 eV of Gaussian smearing, extrapolated to none. The meta-GGA r²SCAN relaxed all the atoms. The screened hybrid HSE06, the meta-GGA LAK and the GGA PBEsol are single points on its structures. Each functional's last run had a search for lower electronic states, and a free spin unless a note says otherwise. A hybrid gives the oxide the widest gap of these, and is the least suited to the metal. The learned potential PET-MAD relaxed 16 starts at this site. r²SCAN relaxed 1 of the resulting forms. Before r²SCAN's lowest form was chosen, another learned potential relaxed 64 distortions of the best so far, which gave no new form to try. The lattice is the clean stack's. Every formation energy includes r²SCAN's step to a 4×4×1 mesh, which is +0.07 eV. The oxide's band edges are its bulk's in the same functional, lined up by the potential at its inner atoms. The cell is neutral, so any charge on the defect comes from the electrodes, whose Fermi level sets it. Every value is for this cell's 7.5 × 10¹³ defects per cm², with no correction to a lone defect. Inside the oxide that density favours smaller charges, lowers a positive defect's levels and raises a negative one's. No value has vibrations or temperature.", "known_errors": "Against 10 measured barriers for electrons, in stacks with stoichiometric interfaces, HSE06 was 1.34 eV off on average (42% of their size), mostly too low. That failed our check, as it did no better between like cases than predicting no change. Against 8 measured barriers for electrons, in stacks with oxidised interfaces, HSE06 was 0.80 eV off on average (25% of their size), mostly too low. That failed our check, as it did no better between like cases than predicting no change. A defect's shift of the barrier had the measured sign in 9 of 9 cases in HSE06, as a median over sites, though 7 of those medians were under 0.1 eV. No formation energy or size of a shift was checked. Where this model's barriers differ from a real gate's, a defect inside the oxide can take another charge there, and its energy differs by about its charge times that. In r²SCAN, doubling the cell's area (at one k-point) lowered the formation energies of charged defects inside the oxide by 0.07 to 0.21 eV in HfO₂ (four cases, averaging 3.5% of their mean size) and by 0.4 to 0.5 eV in SiO₂ (three, 23%). It moved two in amorphous Al₂O₃ by −0.1 and +0.7 eV, the second of which had rebuilt the small cell's glass, and two at an interface by up to 0.06 eV. A harder search, from other random starts, agreed within 0.02 eV in 22 of 23 sampled cases, and lowered one O vacancy in a glass by 1.4 eV (23%). Both used only PET-MAD. Further starts from another learned potential lowered 5 of 50 cases by over 0.1 eV, by a median of 0.4 eV (19%) and up to 4.8, and the method says whether this case had those. No search annealed, so a lower form can still be missed, above all in a glass.", "notes": ["The clean oxide has filled states of its own in its gap, 0.5 eV under the Fermi level in r²SCAN.", "In HSE06, LAK and r²SCAN the program warned that some Bader basins are unstable, as they can be in a metal, so those atoms' charges are less sure."], "conventions": "A formation energy exchanges atoms with N₂ molecules. Edges and peaks count from the Fermi level, and the near atoms' places from the defect, with z rising through the oxide from interface 1 to 2. The barrier runs from the Fermi level to the oxide's conduction edge. The bands' shift fades towards a far electrode because the two are shorted. The barrier's shift follows that of the bands back to the nearer interface, and a positive one raises the electrode's effective work function.", "the_site_in_the_clean_stack_in_r²SCAN": [{"atom": "N62", "bonds_angstrom": ["Ta 2.15", "Ta 2.17", "Ta 2.28", "Ta 2.35", "Ta 2.36", "Ta 2.37"], "bader_charge": -1.79}], "formation_energy_eV": {"HSE06": 1.4, "LAK": 1.01, "r²SCAN": 1.55, "PBEsol": 1.71}, "shift_of_that_barrier_eV": {"HSE06": -0.04, "LAK": -0.02, "r²SCAN": -0.02, "PBEsol": -0.01}, "agreement_of_the_functionals": {"formation_energy": "the same sign in all, with a spread of 0.70 eV, or 49% of its mean size", "shift_of_the_barrier": "within 0.02 eV of zero in some, with a spread of 0.03 eV"}, "relaxed_structure": {"r²SCAN": {"bonds_angstrom": {"Ta96": {"N91": 2.15, "N92": 2.21, "N114": 2.28, "N85": 2.3, "N84": 2.31}, "Ta44": {"N10": 2.18, "N40": 2.18, "N32": 2.2, "N39": 2.33, "N33": 2.36, "Ta67": 2.88}, "Ta73": {"N91": 2.2, "N39": 2.23, "N69": 2.32, "N61": 2.32, "N70": 2.35}, "Ta74": {"N92": 2.13, "N40": 2.22, "N70": 2.32, "N54": 2.34, "N63": 2.35}, "Ta67": {"N85": 2.13, "N56": 2.17, "N63": 2.18, "N33": 2.24, "N75": 2.39, "Ta44": 2.88}, "Ta66": {"N84": 2.14, "N32": 2.22, "N61": 2.24, "N56": 2.28, "N55": 2.39}}, "distances_across_the_vacancy_angstrom": {"Ta96–Ta74": {"now": 2.84, "clean": 2.84}, "Ta44–Ta73": {"now": 2.9, "clean": 2.89}, "Ta44–Ta74": {"now": 2.96, "clean": 2.99}, "Ta96–Ta73": {"now": 2.98, "clean": 3.01}, "Ta73–Ta74": {"now": 2.96, "clean": 3.03}, "Ta73–Ta66": {"now": 3.15, "clean": 3.28}}, "largest_move_of_a_host_atom_angstrom": {"within 5 Å": 0.43, "beyond": 0.37}, "near_atoms_angstrom": {"Ta44": [-0.06, -0.1, -1.92], "Ta67": [-0.45, 2.03, -0.02], "Ta96": [-0.23, -0.11, 2.08], "Ta66": [2.09, 0.36, -0.03], "Ta73": [0.27, -2.21, 0.03], "Ta74": [-2.2, -0.57, 0.08], "N84": [2.0, 0.48, 2.11], "N91": [0.8, -2.0, 2.15], "N32": [2.01, 0.6, -2.23], "N56": [1.64, 2.59, -0.17], "N85": [-0.56, 2.16, 2.11], "N40": [-2.23, -0.27, -2.11], "N63": [-2.62, 1.73, -0.08], "N61": [2.56, -1.84, -0.06], "N33": [-0.57, 2.18, -2.24], "N92": [-2.43, 0.0, 2.12], "N39": [0.45, -2.35, -2.19], "N70": [-1.98, -2.88, -0.13], "N10": [-0.04, -0.08, -4.11], "N114": [-0.37, 0.12, 4.34], "N75": [4.37, -0.13], "N55": [4.34, 1.17, -0.12], "N69": [0.88, -4.45, -0.1], "N54": [-4.52, -0.75, -0.14]}}}, "electrons": {"HSE06": {"oxide_edges_nearest_the_defect_in_the_clean_stack_eV": {"valence": -4.72}, "bader_charges": {"Ta96": 1.56, "Ta44": 1.56, "Ta73": 1.43, "Ta74": 1.42, "Ta67": 1.72, "Ta66": 1.49}, "their_changes_from_the_clean_stack": {"Ta96": -0.38, "Ta44": -0.31, "Ta73": -0.17, "Ta74": -0.36, "Ta67": -0.41, "Ta66": -0.38}, "spin_on_the_near_atoms_muB": 0.0, "shift_of_the_oxide's_bands_eV_by_distance_from_that_interface": {"4 Å": -0.03, "7 Å": -0.05, "9 Å": -0.06, "12 Å": -0.07, "15 Å": -0.06}}, "LAK": {"oxide_edges_nearest_the_defect_in_the_clean_stack_eV": {"valence": -4.11, "conduction": 0.7}, "bader_charges": {"Ta96": 1.61, "Ta44": 1.6, "Ta73": 1.47, "Ta74": 1.46, "Ta67": 1.76, "Ta66": 1.56}, "their_changes_from_the_clean_stack": {"Ta96": -0.39, "Ta44": -0.32, "Ta73": -0.19, "Ta74": -0.36, "Ta67": -0.44, "Ta66": -0.37}, "spin_on_the_near_atoms_muB": 0.0, "shift_of_the_oxide's_bands_eV_by_distance_from_that_interface": {"4 Å": -0.01, "7 Å": -0.03, "9 Å": -0.03, "12 Å": -0.04, "15 Å": -0.04}}, "r²SCAN": {"oxide_edges_nearest_the_defect_in_the_clean_stack_eV": {"valence": -3.93}, "bader_charges": {"Ta96": 1.54, "Ta44": 1.53, "Ta73": 1.4, "Ta74": 1.41, "Ta67": 1.69, "Ta66": 1.48}, "their_changes_from_the_clean_stack": {"Ta96": -0.37, "Ta44": -0.31, "Ta73": -0.17, "Ta74": -0.35, "Ta67": -0.4, "Ta66": -0.37}, "spin_on_the_near_atoms_muB": 0.0, "shift_of_the_oxide's_bands_eV_by_distance_from_that_interface": {"4 Å": -0.01, "7 Å": -0.03, "9 Å": -0.03, "12 Å": -0.04, "15 Å": -0.03}}, "PBEsol": {"oxide_edges_nearest_the_defect_in_the_clean_stack_eV": {"valence": -3.5}, "bader_charges": {"Ta96": 1.46, "Ta44": 1.45, "Ta73": 1.33, "Ta74": 1.34, "Ta67": 1.59, "Ta66": 1.4}, "their_changes_from_the_clean_stack": {"Ta96": -0.35, "Ta44": -0.3, "Ta73": -0.15, "Ta74": -0.34, "Ta67": -0.36, "Ta66": -0.35}, "spin_on_the_near_atoms_muB": 0.0, "shift_of_the_oxide's_bands_eV_by_distance_from_that_interface": {"4 Å": -0.01, "7 Å": -0.02, "9 Å": -0.02, "12 Å": -0.03, "15 Å": -0.02}}}, "run_times": ["search of the defect's forms with the learned potential PET-MAD (309 atoms): 269 s on 16 vCPUs (AMD EPYC).", "relaxation with r²SCAN (310 atoms): 14 s on one H200.", "single point with r²SCAN, 4 runs (309 to 310 atoms): 513 to 3,024 s each on 32 vCPUs (AMD EPYC, Intel Xeon).", "relaxation with r²SCAN, 2 runs (309 to 310 atoms): 730 to 1,261 s each on 32 vCPUs (AMD EPYC, Intel Xeon).", "relaxations with a learned potential, and not DFT (309 atoms): 16 s on one shared H100.", "single point with HSE06, 2 runs (309 to 310 atoms): 318 to 331 s each on one H200.", "single point with LAK, 2 runs (309 to 310 atoms): 2,741 to 4,075 s each on 32 vCPUs (AMD EPYC, Intel Xeon).", "single point with PBEsol, 2 runs (309 to 310 atoms): 1,035 to 1,083 s each on 32 vCPUs (AMD EPYC, Intel Xeon)."]}